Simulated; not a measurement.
{"formula": "Ag3HfF9", "space_group": "Cc", "property": "orbital make-up of the electronic states", "method": {"name": "r²SCAN, with Löwdin's projections of the states", "program": "our DFT code", "known_error": "In our tests on 61 crystals, our DFT code and VASP agreed within 0.05 eV on a centre and 1 point on a share nine times in ten, but another choice of orbitals often changes a share by 10 to 60% of itself, and typically moves a centre by 0.1 eV, or by 0.3 for an early metal's d and 0.7 for a metal's p."}, "notes": ["Our DFT code projects the states on free atoms' orbitals, made orthogonal by Löwdin's method, and our own script averages over energy, so counts and shares are approximate.", "A shell's centre is the mean energy of the middle 80% of its filled states, over all its element's atoms, and its marks are the means around their 10% and 90% points. Its count includes its share of the bonds, so a formally empty shell has one too.", "What a shell has below the lowest energy that is counted, as in the 2s bands of N, O and F, is left out, so its count can be short.", "Energies are from the valence-band top, and states are counted down to −12 eV. A shell may have gaps between its marks, so its centre is a mean and needn't be a level. Weight in a distant band can pull a mark far out, and the centre too.", "The shares of the highest filled and the lowest empty state are means over any states that are degenerate with them. Those within 0.3 eV can differ, since a flatter band nearby can outweigh that state.", "The rest of the states lies in shells that aren't named, such as most elements' outer s, or in no orbital, as between the atoms. Most metals' empty p shells aren't projected on, so their neighbours' counts and shares take in part of that weight.", "These states are calculated without spin–orbit coupling, which would split Hf 5d.", "The remaining notes are on the crystal's structure and ground state.", "r²SCAN can choose the wrong magnetic order, or give one to a crystal that really has none."], "caution": "The crystal's structure or ground state is in some doubt; see the notes after the results.", "values": {"filled_shells": {"Ag 4d": {"electrons_per_atom": 9.5, "centre_eV": -1.77, "lower_mark_eV": -4.6, "upper_mark_eV": -0.4}, "Hf 5d": {"electrons_per_atom": 1.4, "centre_eV": -4.39, "lower_mark_eV": -5.3, "upper_mark_eV": -2.5}, "F 2p": {"electrons_per_atom": 5.6, "centre_eV": -3.45, "lower_mark_eV": -5.2, "upper_mark_eV": -1.5}}, "shares_within_0.3_eV_of_the_valence_band_top_percent": {"Ag 4d": 72, "F 2p": 26, "the rest": 2}, "shares_within_0.3_eV_of_the_conduction_band_bottom_percent": {"Ag 4d": 64, "F 2p": 33, "Hf 5d": 1, "the rest": 2}, "shares_of_the_highest_filled_state_percent": {"Ag 4d": 64, "F 2p": 34, "the rest": 1}, "shares_of_the_lowest_empty_state_percent": {"Ag 4d": 65, "F 2p": 33, "Hf 5d": 1, "the rest": 2}}, "structure": {"cell": {"a": 13.188, "b": 5.406, "c": 10.708, "beta": 109.9}, "sites": [["Ag", "4a", 0, 0.0096, 0], ["Ag", "4a", 0.0125, 0.4946, 0.263], ["Ag", "4a", 0.3043, -0.0379, 0.9029], ["Hf", "4a", 0.2233, 0.5031, 0.113], ["F", "4a", 0.0775, 0.6685, 0.1334], ["F", "4a", 0.1064, 0.3201, -0.058], ["F", "4a", 0.1809, 0.2293, 0.46], ["F", "4a", 0.2639, 0.1873, 0.7164], ["F", "4a", 0.154, 0.2414, 0.1895], ["F", "4a", 0.354, 0.3709, 0.2633], ["F", "4a", 0.4126, 0.1796, 0.5902], ["F", "4a", 0.3137, 0.3758, 0.011], ["F", "4a", 0.4434, 0.1555, 0.8915]], "relaxed_in": "r²SCAN", "starting_structure": "a calculated one from the Alexandria database"}, "ground_state": {"method": "r²SCAN", "program": "our DFT code", "energy_above_hull_meV_per_atom": 56, "magnetic_order": "antiferromagnetic"}, "notes_on_the_results": {"notes": ["The remaining notes are on the crystal's structure and ground state.", "The crystal's relaxation moved far from the starting structure.", "Against the structure on which the magnetic orders were first compared, the lowest one's relaxation strains the crystal by up to 1.2% and shifts atoms by up to 0.13 Å.", "Without a U, the gap in r²SCAN of a compound with moments on an open d shell can be several times too narrow."]}, "run_times": {"this_property": ["Our DFT code, r²SCAN single point with density of states (26 atoms, 108 k-points, 726-point k-mesh for the density of states, spin-polarised): 6.7 min on 16 vCPUs (AMD EPYC)."]}}